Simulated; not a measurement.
{"fragment": "O", "formula": "O", "covered_by": "Al*, 24 in the cell, or 17.5 a nm²", "face": "γ-TiAl(110)", "about": "Part of a network of reactions for the thermal atomic layer deposition of TiAl on itself. The slab was cut from the crystal at rev-vdW-DF2's lattice (a = 2.808, c = 4.064 Å), and is 8.4 Å thick, with its lowest 57% of atoms held and Al outermost. Its indices are those of the usual four-atom cell, whose a is √2 times that one. In rev-vdW-DF2 it had the lowest surface energy, by only 1 to 3%, of 8 endings of 5 low-index faces that aren't polar, each in its smallest cell, at chemical potentials midway between those of the film's equilibria with its two neighbouring solids. In rev-vdW-DF2's tests of this slab with Cl, CO and an adatom, a finer k-mesh than the energies' moved an energy of adsorption by up to 0.02 eV (1.3%), a wider cell (where the site was the same) by 0.02 eV (1.4%), and more held layers by 0.09 eV (6.0%), where the percentages are of those energies' mean size. The film is taken to be this form of the crystal, though it may grow in another, or be amorphous. The clean slab has no moment in rev-vdW-DF2, but r²SCAN+rVV10 has a magnetic state that is 5 meV an atom lower, which isn't used.", "method": "Plane-wave PAW DFT in our DFT code. rev-vdW-DF2 made the structures and vibrations, from starts that learned potentials proposed, and r²SCAN+rVV10, optB88-vdW and RPBE are single points on those structures. optB88-vdW is close kin to rev-vdW-DF2, so their agreement shows little. RPBE has no dispersion, so it binds large fragments too weakly, to the slab and to each other. A star marks what is adsorbed. Energies are electronic, with no zero-point energy unless they say so. PET-MAD ran with D3 dispersion. The slab is Al48Ti36, with its lowest 48 atoms held, in a cell of 1.37 nm² by 25 Å, with a dipole correction. Its k-mesh is 2×2 shifted for structures and 3×3 for energies, which are extrapolated from a Gaussian smearing of 0.2 eV. Each energy had a search for lower electronic states. rev-vdW-DF2's also tested for a magnet, and the other methods have spin only where it found one. In a bond or a structure the slab's atoms are marked (s) and the layer's (l), and z is from the slab's highest atom under the layer alone. Atoms count as bonded within 1.22 times the sum of their covalent radii plus 0.1 Å, and hollows of different stacking aren't told apart. Wavenumbers are with the slab held still, so by the reduced mass the stretch of a bond to one of its atoms is too low, by up to about half where that atom is much the lighter. The layer is held still too, so the stretch of a heavy atom's bond to one of its light atoms can be several times too low. The layer serves as the surface. Its atoms stay near their places in the lowest arrangement found in which all touch the slab, and none of the slab's moves by over about 1.8 Å. Each energy is taken against that layer alone. Whatever the equation names is added to the whole layer. Whether such a layer would form, or last at a process's temperature, isn't tested here.", "the_layer_alone_in_rev-vdW-DF2": {"copies_by_their_bonds": {"Al to 4 Al and 1 Ti": 12, "Al to 1 Al": 12}, "contacts_of_bonding_length_between_copies": {"Al–Al": 72}}, "known_errors": ["Against 9 binding energies of H, O and small molecules on Ru, Rh and Ir, derived from measurements, the mean absolute error was 0.33 eV (29% of the mean size) in rev-vdW-DF2, 0.49 (43%) in r²SCAN+rVV10, 0.33 (29%) in optB88-vdW and 0.29 (25%) in RPBE. In rev-vdW-DF2, all of them were too strong. RPBE's error is mostly that of NH₃ and two alkanes, which it binds too weakly or not at all. In rev-vdW-DF2, 7 differences between them of over 0.2 eV (0.61 on average) were 25% off, and 100% had the right sign. So rev-vdW-DF2 missed our pass mark (0.2 eV and 25%, with differences under 50% off and 85% right in sign). Trends between faces are barely tested. No measured case had a halogen, a precursor or a large ligand, or was on Mo or a compound.", "That check is of clean faces. Among spectators only two values were checked, water's binding among O on Ru and CO's barrier to burning among O on Rh (with 0.44 of a layer, against the measured 0.5), and the mean absolute error was 0.18 eV (20% of the mean size) in rev-vdW-DF2, 0.33 (37%) in r²SCAN+rVV10, 0.18 (21%) in optB88-vdW and 0.27 (30%) in RPBE. These are too few for a pass.", "A lower arrangement may exist. A fragment that is no step's reactant has seldom had such a start.", "Of 161 random states and tops on covered faces, a search twice as long from another seed found one lower by over 0.1 eV for 29 (18%), by 1.12 eV at most, and only a higher one for 25. It found one for 1 of the 2 that had none.", "In 14 random cases with no spin in the narrower cells, VASP's r²SCAN+rVV10 gave the saddles' heights over their two ends within 0.008 eV of this program's on average (1.0% of their mean size), and 0.04 eV at worst."], "search": "The learned potential PET-MAD relaxed 32 starts. Another learned potential relaxed the lowest again, with more starts. DFT relaxed 3 of the proposed structures.", "reaction": "H2O(g) → O* + H2(g)", "its_energy_eV": {"covered": {"rev-vdW-DF2": -1.86, "r²SCAN+rVV10": -1.93, "optB88-vdW": -2.05, "RPBE": -1.51, "range": "0.54 eV, 29% of their mean size (0.19 eV without RPBE)", "signs": "agree"}, "clean": {"rev-vdW-DF2": -2.06, "r²SCAN+rVV10": -2.08, "optB88-vdW": -2.23, "RPBE": -1.49}}, "rise_from_the_clean_face_eV": {"rev-vdW-DF2": 0.2, "r²SCAN+rVV10": 0.16, "optB88-vdW": 0.18, "RPBE": -0.02, "range": "0.22 eV, 157% of their mean size (0.04 eV without RPBE)", "signs": "too near zero to tell"}, "in_rev-vdW-DF2": {"bonded": "O to 2 Al", "bonded_on_the_clean_face": "O to 2 Al and 2 Ti", "bonds_to_the_slab_Å": {"O1–Al(l)": [1.75, 1.75]}, "bader_charge_e": -1.67, "work_function_eV": {"the_layer_alone": 4.44, "with_it": 4.52}, "wavenumbers_cm-1": "139 414 671", "structure_Å": "O1 0.00 0.00 3.78; Al(l) 0.01 1.54 2.95; Al(l) 0.00 -1.53 2.95"}, "run_times": ["a search for a fragment's layers with the learned potential PET-MAD (114 atoms): 3,559 s on 16 vCPUs (AMD EPYC).", "anneals by molecular dynamics, and relaxations with a learned potential, and not DFT (108 atoms): 106 s on one shared H100.", "relaxations with a learned potential, and not DFT, 2 runs (108 to 109 atoms): 1 to 3 s each on one shared H100.", "rev-vdW-DF2 relaxation of a slab in our DFT code, 4 runs (108 to 109 atoms): 40 to 120 s each on 16 vCPUs (AMD EPYC, Intel Xeon).", "rev-vdW-DF2 single point on a slab in our DFT code, with a search for lower electronic states, 4 runs (108 to 109 atoms): 25 to 787 s each on 16 vCPUs (AMD EPYC, Intel Xeon).", "a search for a fragment's poses with the learned potential PET-MAD (109 atoms): 57 s on 16 vCPUs (AMD EPYC).", "r²SCAN+rVV10 single point on a slab in our DFT code, with a search for lower electronic states, 2 runs (108 to 109 atoms): 153 to 210 s each on 16 vCPUs (AMD EPYC).", "optB88-vdW single point on a slab in our DFT code, with a search for lower electronic states, 2 runs (108 to 109 atoms): 55 to 60 s each on 16 vCPUs (AMD EPYC).", "RPBE single point on a slab in our DFT code, with a search for lower electronic states, 2 runs (108 to 109 atoms): 54 to 117 s each on 16 vCPUs (AMD EPYC, Intel Xeon).", "rev-vdW-DF2 force constants of an adsorbate by finite differences in our DFT code (109 atoms): 118 s on 16 vCPUs (AMD EPYC)."]}